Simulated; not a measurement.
{"material": "amorphous SiO₂/largely crystalline HfO₂ with an oxide layer of 75% Y and 25% Li", "family": "dipole layers between amorphous silica and largely crystalline hafnia", "design": {"dopant": "Li", "codopant": "Y", "share": 75}, "added_cations_1e14_per_cm2": {"Li": 1.81, "Y": 5.44}, "method": "Learned potentials made this structure. NEP89 quenched the two films, and PET-MAD relaxed them, and then, with every mass set to 25 u, melted the middle of the stack at 5000 K, held it at 3200 K for 4.5 ps, cooled it to 1400 K in 9 ps and then to 100 K, and relaxed it. r²SCAN at 500 eV (PAW, Γ point, dipole correction) then relaxed it for up to 12 steps, towards 0.12 eV/Å. Atoms tagged 0 stayed where the potentials put them, and those tagged 2 moved as one body. The undoped stacks' and crystalline oxides' values were calculated beforehand in the DFT code, with the same PAW files. A threshold shift is the vacuum step of a blank, which is the same stack with a layer of HfO₂, less this stack's.", "check_against_measurements": "This method missed its check: for six elements, differences between mean shifts were 0.32 V off, where 0.25 was allowed and predicting no change gives 0.44. That supports a large change's direction, and not its size. The other quantities are unchecked. No measured shift was compared for Li. Measured with Y alone, in other stacks: −0.14 V for 0.1 nm of its oxide, and −0.22 V for 0.7 nm (Zheng et al., IEEE Transactions on Electron Devices, 2022).", "limits": "There is no silicon channel, gate metal or fixed charge, and the layer was put at the interface by hand. The potentials have no explicit long-range electrostatics. PET-MAD's energies favour large dipoles more than r²SCAN's do, so it probably exaggerates differences between layers. The slab's free faces can set its gap. The melt's height is fixed by an assumed volume for each oxide, which the added thickness mostly repeats.", "note": "This is one small glass. Its step scatters from glass to glass by 0.6 to 1.2 V, depending on the layer, so only the mean of many is a prediction. A state's shares are as the DFT code divides it among the atoms, and another division would give other shares.", "zero_of_the_shifts": "The blank only adds HfO₂ to HfO₂, which should shift nothing, yet its vacuum step lies 0.26 ± 0.05 V from that of the stack with no layer, for an unknown cause. So the zero of these shifts is unsure by about that much, and those from the blank were mostly more negative than the measured ones.", "threshold_shift_of_all_cells_V": {"mean": -0.529, "standard_error": 0.073, "cells": 128, "mean_from_the_stack_with_no_layer": -0.265}, "r2SCAN": {"vacuum_step_hafnia_less_silica_eV": 0.164, "slab_gap_eV": 4.119, "highest_filled_state_shares": {"O": 0.96, "Si": 0.0, "Hf": 0.04, "Y": 0.0, "Li": 0.0}, "lowest_empty_state_shares": {"O": 0.66, "Si": 0.22, "Hf": 0.03, "Y": 0.08, "Li": 0.01}, "threshold_shift_V": -1.133, "largest_force_left_eV_per_angstrom": 0.059, "dopants": {"Li": {"effective_coordination_number": 3.05, "oxygen_bond_angstrom": 1.958, "share_of_its_oxygens_on_Si": 0.67, "share_of_its_oxygens_on_Hf": 0.5}, "Y": {"effective_coordination_number": 4.18, "oxygen_bond_angstrom": 2.197, "share_of_its_oxygens_on_Si": 0.54, "share_of_its_oxygens_on_Hf": 0.65}}, "Si_O_Si_bridges": 40, "oxygens_on_one_Si": 16, "O_O_bonds": 0}, "structure_from_the_learned_potentials": {"cell_angstrom": [10.5, 10.5, 29.0], "elements": "O O O Si O O Si O O Si Si Si O O Si Si O Si O Si O Si Si Si O O Si O Si O O O Si Si O O Si O O Si O O Si O O O O O O O O O O Si O Si Si O O Si O O O O O O O O Si O O O O Hf Hf O O O O O O O O Hf Hf O O Hf O O O Hf O O O O Hf Hf O O O O Hf O Hf O O O Hf O Hf Hf O O O O O Hf Hf Hf O O O Hf Hf O O Hf O Hf O O O Hf O Hf O O O O Hf O Hf O Y Y Li O O Y O O Li O O Y O Y O Y O O", "tags": "011011110011110001000010000011011101011110111101000011001110011110001010212112212221211212111111112222111222212212111221122122111222221121122211111111111111111111", "positions_angstrom": [[9.99, 1.163, 5.433], [3.553, 2.102, 10.938], [5.133, 1.272, 12.854], [6.334, 0.602, 7.223], [10.372, 8.523, 9.377], [9.398, 5.242, 11.484], [0.168, 4.327, 11.156], [1.071, 8.9, 11.689], [8.33, 4.993, 7.926], [7.31, 4.896, 9.19], [10.393, 1.644, 9.324], [4.073, 8.656, 9.966], [7.555, 9.536, 10.775], [10.472, 2.943, 10.306], [10.016, 8.405, 7.814], [2.273, 7.023, 7.043], [2.165, 5.665, 6.145], [8.161, 6.275, 11.579], [5.89, 4.426, 8.51], [10.462, 2.546, 6.222], [2.137, 4.033, 8.215], [7.879, 7.685, 6.0], [3.914, 3.573, 11.441], [8.198, 4.75, 6.309], [9.816, 9.944, 7.313], [5.176, 10.099, 6.671], [4.969, 8.501, 6.893], [7.59, 0.715, 6.205], [6.919, 2.92, 11.42], [7.459, 6.318, 10.007], [8.616, 7.689, 7.438], [7.669, 3.756, 10.24], [0.62, 2.411, 18.098], [8.064, 9.142, 12.307], [2.608, 6.528, 8.568], [1.173, 5.288, 10.361], [9.007, 10.452, 5.988], [5.535, 3.734, 11.803], [3.668, 4.681, 10.285], [7.498, 0.457, 10.024], [3.049, 9.714, 18.174], [3.49, 7.952, 6.449], [4.068, 0.734, 11.779], [8.76, 7.71, 11.995], [8.962, 1.08, 9.851], [7.91, 2.696, 12.636], [8.546, 9.016, 5.236], [0.685, 3.638, 12.514], [6.987, 0.029, 8.588], [0.841, 7.789, 7.093], [8.214, 6.169, 5.466], [1.482, 3.083, 5.862], [4.543, 10.097, 10.646], [5.853, 8.683, 14.486], [6.249, 7.796, 6.155], [5.566, 3.624, 7.111], [2.42, 5.143, 9.363], [4.309, 7.491, 11.044], [0.898, 0.461, 9.792], [2.477, 4.132, 6.63], [10.492, 2.224, 7.805], [6.526, 1.55, 10.649], [5.749, 9.98, 15.437], [2.547, 8.97, 9.46], [1.427, 5.249, 15.322], [5.664, 2.043, 7.423], [4.088, 3.887, 6.482], [4.992, 8.235, 8.482], [1.104, 9.329, 10.167], [6.736, 4.058, 6.062], [3.362, 4.157, 12.87], [9.41, 3.754, 5.879], [3.622, 0.421, 21.75], [8.762, 0.613, 19.38], [2.21, 5.678, 22.235], [10.141, 6.599, 19.141], [8.422, 4.846, 15.321], [8.831, 2.179, 23.714], [8.832, 9.175, 23.716], [2.528, 5.79, 20.086], [1.095, 0.428, 21.949], [6.346, 3.929, 21.95], [0.773, 9.179, 23.761], [6.839, 5.645, 16.092], [10.126, 0.427, 23.342], [10.244, 2.515, 14.734], [4.886, 9.061, 19.936], [2.211, 9.178, 22.235], [1.756, 3.622, 18.244], [8.832, 5.679, 23.717], [1.778, 9.722, 15.383], [1.594, 3.66, 14.361], [7.49, 2.143, 20.051], [4.43, 8.025, 14.009], [7.185, 5.838, 20.118], [2.788, 0.246, 12.615], [3.281, 7.667, 19.356], [6.894, 4.0, 19.388], [8.874, 7.422, 21.757], [3.581, 9.175, 23.708], [8.874, 0.423, 21.758], [0.772, 2.179, 23.762], [8.618, 2.995, 16.047], [8.277, 1.178, 17.433], [1.265, 9.311, 17.232], [6.347, 0.43, 21.949], [3.621, 3.925, 21.752], [1.093, 3.928, 21.947], [4.874, 7.428, 23.336], [7.561, 6.911, 17.642], [7.462, 9.179, 22.242], [2.209, 2.179, 22.234], [8.089, 9.094, 20.179], [6.02, 2.178, 23.763], [2.058, 7.421, 17.778], [6.734, 2.16, 15.587], [6.912, 9.477, 17.957], [4.874, 0.427, 23.335], [10.126, 3.927, 23.341], [6.326, 0.651, 16.96], [2.741, 2.013, 20.123], [1.096, 7.427, 21.948], [6.347, 7.429, 21.951], [3.165, 3.921, 19.635], [4.874, 3.927, 23.336], [6.021, 5.677, 23.764], [10.404, 7.882, 16.399], [6.51, 7.759, 19.212], [1.695, 8.912, 20.193], [7.461, 2.179, 22.241], [3.579, 2.176, 23.705], [3.581, 5.679, 23.706], [0.774, 5.677, 23.761], [10.126, 7.427, 23.341], [10.316, 1.81, 19.404], [10.162, 8.152, 20.112], [3.623, 7.423, 21.75], [5.002, 3.95, 19.117], [1.123, 1.103, 17.284], [8.871, 3.926, 21.758], [7.461, 5.678, 22.243], [6.021, 9.18, 23.763], [3.887, 0.313, 19.543], [9.98, 9.523, 18.51], [2.318, 8.95, 13.484], [9.78, 1.724, 12.762], [6.922, 8.113, 9.404], [6.822, 7.591, 15.255], [5.055, 1.255, 18.294], [8.435, 8.554, 16.642], [4.906, 6.854, 18.536], [7.254, 4.087, 17.461], [2.233, 1.024, 15.787], [3.024, 2.542, 15.097], [6.969, 5.9, 12.538], [0.576, 5.884, 17.246], [9.032, 10.237, 12.931], [4.928, 6.144, 12.828], [5.416, 5.027, 14.835], [5.03, 2.834, 14.33], [10.033, 3.439, 17.363], [6.683, 8.986, 13.12]]}, "structure_after_r2SCAN": {"cell_angstrom": [10.5, 10.5, 29.0], "elements": "O O O Si O O Si O O Si Si Si O O Si Si O Si O Si O Si Si Si O O Si O Si O O O Si Si O O Si O O Si O O Si O O O O O O O O O O Si O Si Si O O Si O O O O O O O O Si O O O O Hf Hf O O O O O O O O Hf Hf O O Hf O O O Hf O O O O Hf Hf O O O O Hf O Hf O O O Hf O Hf Hf O O O O O Hf Hf Hf O O O Hf Hf O O Hf O Hf O O O Hf O Hf O O O O Hf O Hf O Y Y Li O O Y O O Li O O Y O Y O Y O O", "tags": "011011110011110001000010000011011101011110111101000011001110011110001010212112212221211212111111112222111222212212111221122122111222221121122211111111111111111111", "positions_angstrom": [[9.99, 1.163, 5.433], [3.613, 2.059, 10.871], [5.236, 1.235, 12.749], [6.334, 0.602, 7.223], [10.379, 8.533, 9.368], [9.433, 5.236, 11.488], [0.198, 4.32, 11.156], [1.036, 8.92, 11.669], [8.33, 4.993, 7.926], [7.31, 4.896, 9.19], [10.405, 1.652, 9.32], [4.071, 8.644, 9.954], [7.59, 9.539, 10.772], [10.479, 2.964, 10.268], [10.016, 8.405, 7.814], [2.273, 7.023, 7.043], [2.165, 5.665, 6.145], [8.185, 6.251, 11.581], [5.89, 4.426, 8.51], [10.462, 2.546, 6.222], [2.137, 4.033, 8.215], [7.879, 7.685, 6.0], [3.964, 3.524, 11.394], [8.198, 4.75, 6.309], [9.816, 9.944, 7.313], [5.176, 10.099, 6.671], [4.969, 8.501, 6.893], [7.59, 0.715, 6.205], [6.963, 2.908, 11.378], [7.47, 6.314, 10.01], [8.616, 7.689, 7.438], [7.72, 3.751, 10.207], [0.853, 2.277, 17.916], [8.063, 9.119, 12.307], [2.608, 6.528, 8.568], [1.197, 5.3, 10.368], [9.007, 10.452, 5.988], [5.581, 3.723, 11.738], [3.688, 4.652, 10.257], [7.518, 0.451, 10.014], [3.354, 9.588, 17.908], [3.49, 7.952, 6.449], [4.16, 0.693, 11.696], [8.767, 7.69, 11.999], [8.985, 1.072, 9.86], [7.962, 2.646, 12.575], [8.546, 9.016, 5.236], [0.743, 3.587, 12.469], [6.987, 0.029, 8.588], [0.841, 7.789, 7.093], [8.214, 6.169, 5.466], [1.482, 3.083, 5.862], [4.64, 10.082, 10.541], [5.898, 8.587, 14.467], [6.249, 7.796, 6.155], [5.566, 3.624, 7.111], [2.436, 5.14, 9.365], [4.235, 7.5, 11.062], [0.915, 0.476, 9.785], [2.477, 4.132, 6.63], [10.492, 2.224, 7.805], [6.542, 1.57, 10.568], [5.722, 9.893, 15.385], [2.551, 8.991, 9.445], [1.626, 5.095, 15.178], [5.664, 2.043, 7.423], [4.088, 3.887, 6.482], [4.992, 8.235, 8.482], [1.11, 9.342, 10.152], [6.736, 4.058, 6.062], [3.408, 4.075, 12.825], [9.41, 3.754, 5.879], [3.911, 0.253, 21.547], [9.024, 0.459, 19.189], [2.498, 5.51, 22.032], [10.436, 6.446, 19.005], [8.515, 4.736, 15.164], [9.119, 2.011, 23.512], [9.121, 9.007, 23.513], [2.826, 5.622, 19.878], [1.383, 0.261, 21.747], [6.634, 3.762, 21.747], [1.061, 9.011, 23.559], [6.99, 5.552, 16.016], [10.415, 0.26, 23.139], [10.352, 2.368, 14.611], [5.159, 8.873, 19.724], [2.499, 9.01, 22.033], [1.994, 3.484, 18.056], [9.12, 5.512, 23.514], [1.971, 9.604, 15.23], [1.724, 3.479, 14.278], [7.754, 1.974, 19.87], [4.496, 7.882, 14.003], [7.444, 5.679, 19.92], [2.907, 0.136, 12.511], [3.597, 7.458, 19.146], [7.122, 3.831, 19.264], [9.162, 7.255, 21.555], [3.869, 9.008, 23.505], [9.163, 0.256, 21.556], [1.06, 2.011, 23.56], [8.765, 2.898, 15.945], [8.508, 1.059, 17.268], [1.534, 9.15, 17.083], [6.635, 0.263, 21.747], [3.909, 3.757, 21.549], [1.381, 3.76, 21.744], [5.162, 7.26, 23.134], [7.905, 6.782, 17.473], [7.751, 9.011, 22.04], [2.497, 2.011, 22.032], [8.36, 8.916, 19.974], [6.308, 2.01, 23.56], [2.355, 7.26, 17.587], [6.902, 2.017, 15.48], [7.205, 9.332, 17.757], [5.162, 0.259, 23.133], [10.415, 3.76, 23.138], [6.538, 0.503, 16.844], [2.987, 1.84, 19.921], [1.384, 7.26, 21.746], [6.636, 7.262, 21.749], [3.421, 3.739, 19.443], [5.162, 3.76, 23.133], [6.309, 5.51, 23.561], [10.69, 7.696, 16.244], [6.803, 7.617, 19.019], [2.036, 8.764, 19.965], [7.749, 2.011, 22.039], [3.867, 2.008, 23.503], [3.869, 5.512, 23.504], [1.062, 5.509, 23.559], [10.414, 7.259, 23.138], [10.56, 1.672, 19.223], [10.45, 8.001, 19.948], [3.911, 7.256, 21.548], [5.244, 3.823, 18.912], [1.364, 0.966, 17.12], [9.16, 3.759, 21.556], [7.75, 5.511, 22.041], [6.309, 9.012, 23.56], [4.109, 0.124, 19.364], [10.259, 9.361, 18.326], [2.435, 8.816, 13.355], [9.828, 1.649, 12.676], [6.901, 8.125, 9.452], [6.928, 7.524, 15.186], [5.332, 1.118, 18.219], [8.743, 8.41, 16.449], [5.227, 6.7, 18.256], [7.468, 3.972, 17.339], [2.56, 0.841, 15.71], [3.191, 2.394, 14.995], [6.998, 5.847, 12.524], [0.861, 5.725, 17.125], [9.026, 10.191, 12.973], [4.956, 6.024, 12.866], [5.518, 4.92, 14.791], [5.192, 2.73, 14.294], [10.263, 3.31, 17.19], [6.663, 8.949, 13.072]]}, "run_times": ["melt and quench of 2 cells with the learned potential PET-MAD, 64 runs (162 atoms): 1,920 to 5,790 s each on 4 vCPUs (AMD EPYC, Intel Xeon).", "r²SCAN relaxation, 128 runs (162 atoms): 92 to 1,271 s each on 16 vCPUs (AMD EPYC, Intel Xeon).", "HSE06 single point, 4 runs (162 atoms): 438 to 804 s each on 16 vCPUs (AMD EPYC, Intel Xeon)."]}